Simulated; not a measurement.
{"formula": "Cu2CdGeSeS3", "space_group": "Cm", "property": "surface energy and band edges", "of": {"face": "(1 1 -2)", "terminations": ["half a plane of Cu, with S at 0.36 Å beneath it as cut", "half a plane of Cu, with Se at 0.20 Å beneath it as cut"]}, "method": {"name": "r²SCAN on a slab", "program": "dft"}, "notes": ["The cut leaves half of one plane on each side, and a face that ends in a whole plane can have very different values.", "The cut breaks 4.5 Cu–S (2.28 to 2.30 Å), 2.7 Cu–Se (2.44 Å), 1.8 Cd–S (2.56 Å) and 1.8 Ge–S (2.26 Å) bonds per nm², for the two new faces together.", "The slab's two sides differ, so its energy and stress are their means, and any pair of numbers is in the order of the terminations.", "The slab is bare and stoichiometric. A learned potential (PET-OMat) chose its cut.", "The remaining notes are on the crystal's structure and ground state.", "r²SCAN puts Cu's and Ag's filled d levels too high, so such a compound's gap is typically 0.6 to 1.1 eV too narrow, and can close."], "caution": "Some of these results are doubtful; see the notes after them.", "structure": {"cell": {"a": 7.872, "b": 7.862, "c": 6.581, "beta": 126.17}, "sites": [["Cu", "4b", 0, 0.2353, 0], ["Cd", "2a", 0.4909, 0, 0.4775], ["Ge", "2a", 0.9838, 0, 0.4829], ["Se", "2a", 0.3571, 0, 0.762], ["S", "2a", 0.8914, 0, 0.7488], ["S", "4b", 0.3561, 0.2743, 0.2184]], "relaxed_in": "r²SCAN", "starting_structure": "a calculated one from the Open Quantum Materials Database", "slab": {"atoms": 96, "thickness_A": 17.9, "surface_cell": {"a": 10.29, "b": 11.13, "gamma": 74.6}}}, "values": {"mean_surface_energy_J_per_m2": null, "ionisation_energy_eV": null, "electron_affinity_eV": null}, "ground_state": {"method": "r²SCAN", "program": "dft", "energy_above_hull_meV_per_atom": 14, "magnetic_order": "none"}, "notes_on_the_results": {"notes": ["As cut, the slab has an electric field inside, from a polar cut or from charge that passes between its sides, and it wasn't relaxed. Another termination of this face needn't have one. Such a field tilts a slab's levels, and makes its energy depend on its thickness. So its figures are unreliable, and none is given as a value."], "on_the_method": {"known_error": "None applies, since it gives no value."}}, "run_times": {"this_property": ["The learned potential PET-OMat, first guess at the structure, which DFT may not use (8 atoms): 10 s on 4 vCPUs (Intel Xeon).", "The learned potential PET-OMat, screening and relaxations of candidate slabs, 5 runs (at most 128 atoms): from 38 s (1 face) to 5.0 min (13 faces) on 16 vCPUs, summing to 9.0 min.", "r²SCAN single point, 31 runs: from 17 s (32 atoms, 6 k-points, cell with vacuum) to 6.4 min (96 atoms, 30 k-points, cell with vacuum) on 16 vCPUs (AMD EPYC), summing to 58 min.", "r²SCAN single point, 6 runs: from 25 s (8 atoms, 252 k-points) to 41 s (24 atoms, 9 k-points, cell with vacuum) on 4 vCPUs (AMD EPYC), summing to 3.2 min.", "r²SCAN relaxation in a fixed cell, 7 runs (cell with vacuum): from 43 s (24 atoms, 16 k-points, 5 steps) to 8.0 min (80 atoms, 20 k-points, 7 steps) on 16 vCPUs (AMD EPYC), summing to 16 min.", "HSE06 single point with band energies (8 atoms, 100 k-points, bands at 2 k-points): 36 s on 16 vCPUs (AMD EPYC).", "r²SCAN single point with band energies, 2 runs (8 atoms, bands at 1 k-point): 14 s (100 k-points) and 16 s (128 k-points) on 4 vCPUs (AMD EPYC).", "r²SCAN single point with band energies, 2 runs (cell with vacuum): 89 s (40 atoms, 25 k-points, bands at 20 k-points) and 2.2 min (48 atoms, 18 k-points, bands at 22 k-points) on 16 vCPUs (AMD EPYC).", "HSE06 single point, 3 runs (cell with vacuum): from 7.1 min (24 atoms, 9 k-points) to 94 min (48 atoms, 6 k-points) on 16 vCPUs (AMD EPYC), summing to 1.9 h.", "Together these used 54 vCPU-hours.", "These runs were for 9 cuts of its faces together."]}}